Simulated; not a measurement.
{"formula": "Cu7Ag", "space_group": "P4/mmm", "property": "plasma frequency and Fermi velocity", "method": {"name": "r²SCAN", "program": "The DFT code and BoltzTraP2 26.3.1", "known_error": "In our tests on 28 metals, its plasma frequencies missed the measured ones by 13% in the median and were mostly too high, most of all in the magnets Fe and FeSn, at 1.7 and 2.6 times the measured."}, "notes": ["BoltzTraP2 interpolated the bands from 9126 irreducible k-points. The sums over the Fermi surface are at 300 K, without spin–orbit coupling. The plasma frequency is Drude's, unscreened. All electrons are taken to have one mean free path λ, which isn't calculated. Correlations that make electrons heavier are left out."], "values": {"plasma_frequency_eV": 8.56, "rms_fermi_velocity_1e5_m_per_s": 11.0, "resistivity_times_mean_free_path_1e-16_ohm_m2": 7.56, "lowest_plasma_frequency_eV": 8.37, "highest_plasma_frequency_eV": 8.66, "resistivity_times_mean_free_path_along_best_axis_1e-16_ohm_m2": 7.41, "resistivity_times_mean_free_path_along_worst_axis_1e-16_ohm_m2": 7.88}, "structure": {"cell": {"a": 3.662, "c": 7.274}, "sites": [["Cu", "1a", 0, 0, 0], ["Cu", "1b", 0, 0, 0.5], ["Cu", "1c", 0.5, 0.5, 0], ["Cu", "4i", 0, 0.5, 0.2372], ["Ag", "1d", 0.5, 0.5, 0.5]], "relaxed_in": "r²SCAN", "starting_structure": "a calculated one from the Open Quantum Materials Database"}, "ground_state": {"method": "r²SCAN", "program": "dft", "energy_above_hull_meV_per_atom": 57, "magnetic_order": "none"}, "notes_on_the_results": {"notes": ["The plasma frequency is 8.66 eV in the ab plane and 8.37 along c, with a root mean square of 8.56. On their own k-mesh, these sums have 0.28 states per eV and atom at the Fermi level.", "The resistivity times λ is 7.41 × 10⁻¹⁶ Ω m² in the ab plane and 7.88 along c, with a harmonic mean of 7.56.", "The remaining notes are on the crystal's structure and ground state.", "Another structure of this formula, one from OQMD in space group Pmmm, lies 6 meV per atom below the crystal."]}, "run_times": {"this_property": ["r²SCAN single point with band energies, 2 runs (8 atoms, 486 k-points): 14 s (bands at 90 k-points) and 17 s (bands at 196 k-points) on 4 vCPUs (AMD EPYC).", "r²SCAN single point with band energies, 22 runs (8 atoms, 486 k-points): from 10 s (bands at 320 k-points) to 18 s (bands at 913 k-points) on 16 vCPUs, summing to 5.3 min.", "BoltzTraP2, band interpolation and Boltzmann transport, 4 runs (8 atoms, 6 bands): from 12 s (90 irreducible k-points) to 23 s (1,274 irreducible k-points) on 4 vCPUs (Intel Xeon), summing to 60 s.", "BoltzTraP2, band interpolation and Boltzmann transport, 2 runs (8 atoms, 6 bands): 69 s (3,341 irreducible k-points) and 8.3 min (9,126 irreducible k-points) on 32 vCPUs (AMD EPYC).", "Together these used 6.5 vCPU-hours."]}}